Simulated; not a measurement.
{"material": "amorphous As₁₃Si₇Te₈₀", "family": "selector and phase-change alloys", "design": {"base": "Te", "second": "As", "second_percent": 13, "third": "Si", "third_percent": 7, "fourth": null, "fourth_percent": 0}, "nominal_atomic_percent": {"As": 13.0, "Si": 7.0, "Te": 80.0}, "method": "One cell of this glass, which learned potentials quenched from the melt and DFT then relaxed. One cell's values scatter about the glass's. The melts were cooled under a load, which was chosen to bring six trial glasses near their measured densities. So fast a quench leaves more disorder than a real glass has, and the composition may really crystallise or unmix. VASP then calculated the cells in r²SCAN+rVV10 at one k-point, without spin. A cell counts as relaxed if no force is over 0.15 eV/Å. A learned potential proposes how the ions follow a strain or a field, and directions in which it slides are pinned. That can leave one cell's modulus a fifth too high. The moduli are Voigt's averages, an upper bound. Neighbours are counted within 0.4 Å of the sum of their covalent radii but not across four-membered rings, and their means are over the atoms. The mean bond length averages each kind of bond's median. The formation energy is from the elements' crystals and molecules, whose runs had their own cutoff and k-meshes, with no correction. The electrons' responses are plain r²SCAN's. The spectrum is of independent electrons on a finer mesh, with the empty bands raised by HSE06's shift. Tauc's line is fitted where α is 100,000 to 400,000 per cm. The index is at 1550 nm, from that spectrum alone. The index leaves out the defects' absorption, below the Tauc gap or under 0.25 eV in r²SCAN. A nearly gapless cell's index can be a fifth from the others'.", "check_against_measurements": {"summary": "Against measurements on chalcogenide films and glasses, this method's mean error, and its root-mean-square error in a change, were: density 3% low and 4% (32 cases, and 1 with no value); Young's modulus 14% low and 20% (32 cases); index 7% high and 11% (18 cases); dielectric constant κ 4% high and 24% (8 cases, and 2 with no value); Tauc gap 22% low and 29% (27 cases). Over amorphous materials of all sorts, they were 1% high and 2% for 50 bond lengths, and 1% high and 13% for 53 coordination numbers. Between like materials the Tauc gap did no better than predicting no change. There were too few cases to judge dielectric constant κ. No formation energy or thermal conductivity was compared.", "properties": {"density": {"bar": "met", "least_change_taken_as_resolved": "10%"}, "Young's modulus": {"bar": "missed, with an error in a change of 20%, against a bar of 13% and 44% for predicting no change", "least_change_taken_as_resolved": "22%"}, "refractive index": {"bar": "missed, with an error in a change of 11%, against a bar of 3.5% and 22% for predicting no change", "least_change_taken_as_resolved": "13%"}, "mean bond length": {"bar": "missed, with an error in a change of 2.7% among films, against a bar of 2% and 22% for predicting no change", "least_change_taken_as_resolved": "4%"}, "mean coordination number": {"bar": "missed, with an error in a change of 13% (15% among films), against a bar of 10% and 69% for predicting no change", "least_change_taken_as_resolved": "17%"}}, "failed": {"Tauc gap, between like materials": "an error in a change of 29%, against a bar of 9% and 24% for predicting no change"}}, "atoms_in_the_cell": {"As": 14, "Si": 7, "Te": 82}, "density_g_per_cm3": 5.371, "youngs_modulus_gpa": 18.676, "mean_coordination": 2.33, "mean_bond_length_angstrom": 2.691, "formation_energy_ev_per_atom": 0.096, "bulk_modulus_gpa": 13.937, "shear_modulus_gpa": 7.315, "failures": [], "structure_from_the_learned_potential": {"cubic_cell_side_angstrom": 15.136, "positions_angstrom": {"As": [[1.248, 9.885, 4.37], [11.775, 5.999, 13.989], [9.862, 14.17, 3.116], [12.252, 9.959, 3.965], [0.722, 1.482, 12.898], [8.928, 7.991, 10.667], [9.161, 13.947, 11.846], [0.985, 4.446, 11.089], [11.313, 11.391, 5.719], [5.961, 1.971, 5.13], [6.057, 1.468, 2.71], [0.039, 6.862, 14.101], [2.115, 12.641, 5.702], [9.437, 5.361, 13.515]], "Si": [[7.19, 1.684, 11.211], [11.651, 13.392, 4.5], [0.031, 4.625, 13.31], [9.093, 6.804, 1.323], [3.115, 3.72, 3.761], [2.991, 10.763, 2.957], [14.428, 7.763, 11.985]], "Te": [[2.657, 6.934, 13.923], [14.143, 11.56, 7.44], [6.204, 3.848, 12.029], [10.882, 10.319, 1.665], [9.277, 4.374, 7.952], [2.291, 13.149, 2.453], [1.259, 3.269, 5.452], [3.809, 14.54, 6.275], [8.451, 8.309, 3.246], [8.643, 12.025, 2.227], [11.589, 6.398, 1.485], [11.969, 4.034, 4.589], [6.054, 1.274, 8.98], [12.818, 3.661, 13.361], [5.294, 10.631, 4.005], [11.069, 7.742, 4.621], [1.157, 7.204, 7.605], [7.803, 4.653, 1.726], [0.093, 6.175, 3.655], [14.029, 3.246, 2.778], [11.881, 0.206, 6.133], [14.189, 5.991, 10.173], [9.808, 5.526, 10.928], [6.107, 13.925, 2.907], [12.026, 10.992, 10.891], [4.371, 13.529, 0.676], [8.464, 7.748, 14.21], [5.223, 8.89, 8.765], [3.445, 1.599, 2.422], [1.338, 3.15, 14.864], [10.076, 2.477, 1.894], [5.332, 5.337, 0.408], [2.976, 3.002, 7.632], [15.065, 8.615, 2.385], [5.451, 8.033, 2.87], [6.77, 14.798, 12.707], [14.58, 11.687, 11.891], [8.761, 5.225, 5.365], [6.284, 7.729, 11.019], [3.435, 9.504, 0.84], [8.719, 11.054, 5.829], [3.142, 1.09, 11.996], [2.979, 6.169, 11.248], [9.613, 2.109, 14.217], [13.758, 7.737, 6.2], [8.734, 11.318, 12.377], [12.879, 4.724, 7.089], [2.812, 8.1, 5.505], [14.766, 14.534, 10.047], [0.848, 9.471, 10.968], [6.751, 7.421, 6.917], [8.569, 2.08, 5.295], [14.97, 14.583, 14.363], [15.132, 14.179, 5.847], [8.754, 11.007, 8.624], [5.31, 4.485, 4.688], [1.76, 11.417, 8.052], [4.278, 10.5, 12.293], [11.517, 13.828, 8.488], [2.47, 14.167, 10.108], [6.445, 11.145, 13.927], [6.626, 4.138, 8.727], [13.911, 13.075, 3.333], [12.894, 9.202, 8.526], [12.104, 8.62, 12.569], [8.297, 14.382, 5.268], [12.753, 14.738, 12.65], [10.555, 14.634, 14.511], [8.727, 13.925, 8.977], [12.454, 1.035, 2.112], [9.673, 1.868, 11.059], [3.651, 5.635, 8.167], [5.599, 13.481, 9.962], [12.19, 2.524, 8.794], [5.303, 12.479, 7.344], [9.244, 8.071, 8.046], [2.352, 12.349, 13.254], [14.873, 1.883, 8.793], [12.734, 12.089, 0.672], [1.05, 10.528, 14.962], [2.442, 5.578, 2.189], [5.06, 2.83, 14.384]]}}, "structure_relaxed_by_dft": {"cubic_cell_side_angstrom": 15.354, "positions_angstrom": {"As": [[1.099, 9.988, 4.402], [11.89, 6.046, 14.096], [10.047, 14.437, 2.928], [12.33, 10.148, 3.787], [0.905, 1.447, 13.095], [9.064, 8.35, 10.652], [9.325, 14.187, 12.562], [0.956, 4.375, 11.333], [11.487, 11.667, 5.551], [6.167, 1.842, 5.289], [6.158, 1.36, 2.839], [0.012, 6.845, 14.34], [2.156, 12.757, 5.898], [9.587, 5.37, 13.392]], "Si": [[7.351, 1.68, 11.522], [11.86, 13.663, 4.317], [15.333, 4.604, 13.555], [9.051, 6.837, 1.097], [3.186, 3.537, 3.87], [2.992, 10.745, 3.064], [14.696, 7.784, 12.2]], "Te": [[2.64, 6.859, 14.176], [14.36, 11.662, 7.546], [6.257, 3.845, 12.293], [10.986, 10.601, 1.465], [9.151, 4.449, 7.884], [2.374, 13.145, 2.551], [1.272, 3.098, 5.535], [3.608, 14.857, 6.38], [8.424, 8.7, 2.692], [8.697, 12.279, 2.127], [11.532, 6.489, 1.361], [12.069, 4.269, 4.634], [6.216, 1.277, 9.263], [12.961, 3.688, 13.662], [5.249, 10.58, 4.301], [11.029, 8.064, 4.702], [1.148, 7.292, 7.856], [7.782, 4.803, 1.868], [0.272, 6.105, 3.974], [14.152, 3.542, 2.879], [12.21, 0.292, 5.884], [14.463, 5.982, 10.387], [9.957, 5.893, 10.832], [6.211, 14.047, 3.068], [12.494, 11.051, 11.099], [4.496, 13.505, 0.857], [8.44, 7.626, 14.148], [5.378, 9.209, 8.963], [3.556, 1.492, 2.428], [1.318, 3.127, 15.099], [10.222, 2.546, 2.081], [5.31, 5.246, 0.505], [2.85, 3.044, 7.799], [15.254, 8.437, 2.517], [5.734, 8.021, 3.28], [6.865, 15.008, 13.052], [15.02, 11.758, 12.113], [8.661, 5.388, 5.332], [6.471, 7.851, 11.086], [3.49, 9.414, 0.996], [8.867, 11.469, 5.662], [3.34, 1.175, 12.147], [2.943, 6.139, 11.511], [9.619, 2.184, 14.511], [13.519, 7.93, 6.033], [8.994, 11.593, 12.996], [12.916, 4.822, 7.232], [2.724, 8.49, 5.779], [14.94, 14.701, 10.288], [0.949, 9.454, 11.196], [6.758, 7.63, 7.128], [8.813, 2.23, 5.131], [15.291, 14.694, 14.407], [15.313, 14.243, 5.783], [8.826, 11.648, 8.455], [5.336, 4.299, 4.908], [1.72, 11.696, 8.333], [4.598, 10.579, 12.697], [11.852, 14.209, 8.297], [2.684, 14.321, 10.365], [6.71, 11.151, 14.466], [6.624, 4.13, 8.982], [14.138, 13.183, 3.224], [13.126, 9.275, 8.508], [12.386, 8.763, 12.727], [8.655, 14.707, 5.166], [13.189, 15.027, 12.628], [10.72, 14.98, 14.776], [9.17, 14.456, 8.813], [12.622, 1.158, 2.251], [9.848, 2.066, 11.499], [3.425, 5.755, 8.192], [5.571, 13.638, 10.067], [12.279, 2.54, 8.721], [5.592, 13.197, 7.278], [9.275, 8.408, 8.002], [2.572, 12.308, 13.572], [14.946, 1.875, 9.126], [12.813, 12.463, 0.56], [1.2, 10.466, 15.228], [2.576, 5.53, 2.428], [5.082, 2.813, 14.614]]}}, "run_times": ["melt and quench on a learned NEP in LAMMPS, and an anneal on PET-MAD-S 1.6, 6 runs (97 to 104 atoms): 790 to 1,035 s each on 4 vCPUs (AMD EPYC).", "r²SCAN+rVV10 relaxation in VASP, 6 runs (97 to 104 atoms): 1,067 to 3,294 s each on 16 vCPUs (AMD EPYC, Intel Xeon).", "r²SCAN response to a field in VASP (104 atoms): 5,293 s on 16 vCPUs (AMD EPYC).", "r²SCAN+rVV10 force constants in VASP (104 atoms): 955 s on 16 vCPUs (AMD EPYC).", "r²SCAN+rVV10 elastic constants in VASP, 6 runs (97 to 104 atoms): 821 to 2,243 s each on 16 vCPUs (AMD EPYC, Intel Xeon).", "HSE06 levels in VASP, 4 runs (97 to 104 atoms): 245 to 433 s each on 16 vCPUs (AMD EPYC, Intel Xeon).", "r²SCAN optical spectrum in VASP, 4 runs (97 to 104 atoms): 503 to 1,041 s each on 16 vCPUs (AMD EPYC, Intel Xeon).", "r²SCAN response to a field in VASP, with no result, 3 runs: 91 to 209 s each on 16 vCPUs (AMD EPYC, Intel Xeon)."]}